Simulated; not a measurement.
{"formula": "CsLiMnTe2", "space_group": "I-4m2", "property": "magnetic ground state among collinear orders", "method": {"name": "r²SCAN+rVV10", "program": "dft", "known_error": "On insulators without a U in our tests, it told rightly whether a magnet has a net moment or is an antiferromagnet in 124 of 135, missed measured ordered moments by 0.4 μB on average, and gave an order to 9 of 22 that really have none. Its competing phases and elements may have used any of our builds. Put on one zero, their energies agreed within 0.13 meV per atom in nine of ten, but about one magnetic run in fifty ended in another state."}, "notes": ["The moments are spins alone, and a site's is that within a sphere whose radius is about 0.4 of its atom's shortest bond.", "The values with spin–orbit coupling rest on a further run, with no atom moved and the spins started along c. All the others leave it out.", "Without a U, the gap in r²SCAN+rVV10 of a compound with moments on an open d shell can be several times too narrow."], "caution": "Some of these results are doubtful; see the notes after them.", "values": {"magnetic_order": "antiferromagnetic", "kind_of_order_is_decided_in_this_method": true, "net_moment_μB_per_formula_unit": 0.0, "site_moments_μB": {"Mn": [4.32, -4.32]}, "with_spin_orbit": {"sizes_of_spin_moments_μB": {"Mn": 4.32}}, "without_it_on_the_same_k_points": {"sizes_of_spin_moments_μB": {"Mn": 4.32}}, "list_of_orders": [{"order": "the ground state's order (spins opposed in all of the Mn–Mn pairs at 4.56 Å and half at 8.35 Å)", "energy_meV_per_magnetic_atom": -76}, {"order": "spins opposed in half of the Mn–Mn pairs at 4.56 Å and half at 8.35 Å", "energy_meV_per_magnetic_atom": -39}, {"order": "spins opposed in none of the Mn–Mn pairs at 4.56 Å and all at 8.35 Å", "energy_meV_per_magnetic_atom": -3.0}, {"order": "parallel spins", "energy_meV_per_magnetic_atom": 0}]}, "structure": {"cell": {"a": 4.539, "c": 15.416}, "sites": [["Cs", "2a", 0, 0, 0], ["Li", "2c", 0, 0.5, 0.25], ["Mn", "2d", 0, 0.5, 0.75], ["Te", "4e", 0, 0, 0.3514]], "relaxed_in": "r²SCAN+rVV10", "starting_structure": "a calculated one, made by putting other elements into a structure from the Materials Project or the Crystallography Open Database and relaxing it with the learned potential PET-OMat"}, "ground_state": {"method": "r²SCAN+rVV10", "program": "dft", "energy_above_hull_meV_per_atom": 0}, "notes_on_the_results": {"notes": ["By their coarse meshes of k-points, the list's energies can be several meV off.", "Spins are opposed in all of the Mn–Mn pairs at 4.54 Å and in none at 6.42 Å. The spins form alternating (110) layers, 3.2 Å apart.", "This is the lowest state found from four collinear starts. The list's distances and energies, per Mn, are from rougher runs with fewer k-points, on the structure relaxed from parallel spins. With the two compared states relaxed and with the full k-points, this state lies 79 meV per Mn below parallel spins."]}}